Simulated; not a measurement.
{"formula": "Zr4Si3Sb5", "space_group": "P-4m2", "property": "Bader charges", "method": {"name": "r²SCAN, with Bader's analysis of the density", "program": "our DFT code", "known_error": "In our tests on over 100 crystals, our DFT code's and VASP's mean charges of an element differed by 0.01 e in the median, and by about 0.3 e at most, in perchlorates, where our DFT code's match a calculation with all the electrons."}, "notes": ["Sites are numbered by element in the order of the structure's list, and are given only where an element's atoms differ by 0.05 e or more.", "A Bader charge is not an oxidation state: in a salt it's usually smaller, and in an alloy it also counts how the atoms share the space.", "Our own script averages the atoms' charges, and gives any maximum of the density on a bond between two like atoms of a non-metal or metalloid to those atoms.", "Electrons between the atoms, as in an electride, count as an atom's unless the density has a maximum there.", "The values leave out spin–orbit coupling."], "values": {"mean_charges_e": {"Zr": 1.45, "Si": -0.63, "Sb": -0.78}, "charges_of_unlike_sites_e": {"Si1": -0.66, "Si2": -0.66, "Si3": -0.57, "Sb1": -0.59, "Sb2": -0.86, "Sb3": -0.8}, "mean_basin_volumes_Å3": {"Zr": 14.8, "Si": 20.1, "Sb": 27.2}}, "structure": {"cell": {"a": 3.84, "c": 17.342}, "sites": [["Zr", "2g", 0, 0.5, 0.1215], ["Zr", "2g", 0, 0.5, 0.6282], ["Si", "1a", 0, 0, 0], ["Si", "1b", 0.5, 0.5, 0], ["Si", "1c", 0.5, 0.5, 0.5], ["Sb", "1d", 0, 0, 0.5], ["Sb", "2g", 0, 0.5, 0.3019], ["Sb", "2g", 0, 0.5, 0.8108]], "relaxed_in": "r²SCAN", "starting_structure": "a calculated one from the Materials Project"}, "ground_state": {"method": "r²SCAN", "program": "our DFT code", "energy_above_hull_meV_per_atom": 27, "magnetic_order": "none"}, "run_times": {"this_property": ["Our DFT code, r²SCAN single point with Bader charges (12 atoms, 324 k-points): 38 s on 4 vCPUs (AMD EPYC)."]}}